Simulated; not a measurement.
{"formula": "HoSe2", "space_group": "P4/nmm", "property": "Seebeck coefficient against doping and temperature", "of": {"carriers": "electrons"}, "method": {"name": "Boltzmann equation at a constant relaxation time, on HSE06's bands without spin–orbit coupling, as our own script fitted them to its levels and r²SCAN's", "program": "Our DFT code and BoltzTraP2 26.3.1", "known_error": "In our tests on five undoped semimetals at 300 K, it had the wrong sign in two, and missed the measured coefficients by 8 to 79 μV/K, while it gave another, Fe₂VAl, a false gap of about 1 eV. In later tests with our DFT code on ScAs and WSi₂, whose bands overlap by over 1 eV, it had the right signs, and missed their small coefficients by up to 7 μV/K. Our only test on a doped crystal whose bands overlap by over 0.1 eV in r²SCAN was Cu₃SbSe₄, which is really a semiconductor, and there it missed measured coefficients by up to 370 μV/K. Those tests were with spin–orbit coupling."}, "notes": ["Each mass is that of one parabolic band with as many electrons and the same conductivity or Seebeck coefficient. Those are of the electrons alone, and count the undoped crystal's own among them. The Seebeck mass is null where no such band was found.", "While one sign of carrier conducts, the coefficient depends on how the relaxation time changes with energy, and not on its length. The second set of values has scattering in proportion to the density of states, which in doped crystals missed measurements by more, nearly always falling short, and sometimes had the wrong sign. Among undoped semimetals it had the measured sign in CoSi, NbP, NbAs, TaAs and ScAs, but on r²SCAN's bands not in Fe₂VAl.", "Doping only moves the Fermi level in the static crystal's bands, which is crude at 10²¹ per cm³. Phonon drag and polarons are left out, and whether the crystal can be so doped or so heated isn't calculated.", "The remaining notes are on the crystal's structure and ground state.", "A real form can lie above another if it is made at high pressure or temperature. DFT can also misrank two forms, as r²SCAN puts rutile above anatase, and hcp Co above bcc.", "Ho is calculated as trivalent, with its 4f electrons held in the core, so their moment and levels are left out. Its PAW file is pslibrary's, regenerated with an added f projector that was set by agreement with VASP."], "caution": "Some of these results are doubtful; see the notes after them.", "structure": {"origin_choice": 2, "cell": {"a": 4.048, "c": 8.239}, "sites": [["Ho", "2c", 0.25, 0.25, 0.2731], ["Se", "2a", 0.75, 0.25, 0], ["Se", "2c", 0.25, 0.25, 0.6303]], "relaxed_in": "r²SCAN", "starting_structure": "a calculated one from the Materials Project"}, "values": {"seebeck_coefficient_microvolt_per_K": null}, "ground_state": {"method": "r²SCAN", "program": "our DFT code", "energy_above_hull_meV_per_atom": 49, "magnetic_order_without_4f_moments": "none"}, "notes_on_the_results": {"notes": ["The interpolation misses further points by about 67 meV, which is more than our check allows. So the figures are only a guide, and aren't counted as this crystal's values.", "The bands are r²SCAN's, corrected by a fit to HSE06's own levels at 100 k-points. Near the edges the fit misses a point that is left out of it by about 28 meV, on average.", "The bands have an overlap of 5.48 eV, against an overlap of 4.81 eV in r²SCAN. A narrow gap or an overlap can change much with the method, and these results with it. The 4f electrons of Ho are held in the core. That leaves out their moments, which would scatter the carriers, and their levels, which may lie in the gap and trap them.", "Within 0.3 eV of their bottom, the conduction bands have minima at X (2 valleys). Valleys with a barrier of under 15 meV between them count as one.", "These bands leave out spin–orbit coupling, which our DFT code can't give with the PAW files that we made to hold 4f in the core. It would change the coefficient wherever it splits or moves a band's edge. In VASP's r²SCAN, the bands have an overlap of 4.78 eV with it, and an overlap of 4.81 eV without.", "BoltzTraP2 interpolated the bands from 732 k-points that symmetry leaves distinct, and misses further points in and around the overlap by about 67 meV.", "If the real crystal has a gap, even HSE06 may leave it too narrow or closed, since the structure was relaxed without one, which can move the bonds that set it.", "The undoped crystal's own electrons and holes change the coefficient by 10 μV/K or more up to 10²⁰ per cm³ at 300 K, up to 10²¹ at 600 K and up to 10²¹ at 900 K, and the second set's often at heavier doping and lower temperature too. Those values, of which some even have their sign reversed, hang on the overlap, and on giving electrons and holes the same relaxation time.", "The undoped values hang on the overlap, and the coefficient above all on the assumption that electrons and holes have the same relaxation time. At 600 and 900 K the two sets disagree even in its sign, so the bands alone don't settle it.", "The values without an axis are for grains of all orientations side by side. It can conduct under 5% as well along c as it does at best, so the coefficient there is of little use, and a few carriers of the other sign can set it.", "The highest power factor is sought among the dopings of 10¹⁷ to 10²¹ per cm³ that give the coefficient the carriers' own sign, and leave the Fermi level within 0.5 eV of the overlap. At 600 and 900 K it is still rising at one of those limits. At 300, 600 and 900 K its coefficient is under 100 μV/K in size, so the carriers' own conduction of heat would leave a poor thermoelectric.", "The remaining notes are on the crystal's structure and ground state.", "Another structure of this formula, one built by analogy with a form of PmSe₂, in space group P2_1/c, lies 17 meV per atom below the crystal."]}, "run_times": {"this_property": ["Our DFT code, r²SCAN single point with band energies, 6 runs (6 atoms, 384 k-points): from 5 s (bands at 14 k-points) to 17 s (bands at 251 k-points) on 4 vCPUs (AMD EPYC), summing to 59 s.", "Our DFT code, r²SCAN single point with band energies (6 atoms, 384 k-points, bands at 258 k-points): 9 s on 16 vCPUs (AMD EPYC).", "Gaussian-process model of a hybrid's correction to the bands, 5 runs: 1 to 2 s each on 4 vCPUs (Intel Xeon), summing to 9 s.", "Our DFT code, HSE06 single point with band energies, 4 runs (6 atoms, 75 k-points, light settings): from 2.2 min (bands at 20 k-points) to 3.5 min (bands at 28 k-points) on 16 vCPUs (AMD EPYC), summing to 10 min.", "BoltzTraP2, band interpolation and Boltzmann transport (6 atoms, 18 bands, 732 irreducible k-points): 29 s on 4 vCPUs (Intel Xeon).", "BoltzTraP2, band interpolation and search for valleys (6 atoms, 18 bands, 732 irreducible k-points): 18 s on 4 vCPUs (Intel Xeon).", "Together these used 3.0 vCPU-hours."]}}